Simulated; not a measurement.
{"formula": "Zn2P2O7", "space_group": "C2/m", "property": "point defect", "of": {"defect": "N on O's site", "site": ["O", "2c", 0, 0, 0.5]}, "method": {"name": "HSE06 supercell at one k-point, with the atoms held where r²SCAN left them after a search in PBEsol, and corrected for its size", "program": "VASP 6.6.1, with our DFT code for the band gap and the permittivities, and pydefect 0.10.1 for the correction", "known_error": "Only two deep acceptors' levels were checked, which were 0.06 and 0.13 eV deeper than measured."}, "notes": ["Only the nearest neighbours are listed, so longer bonds may be left out.", "The remaining notes are on the crystal's structure and ground state.", "A real form can lie above another if it is made at high pressure or temperature. DFT can also misrank two forms, as r²SCAN puts rutile above anatase, and hcp Co above bcc.", "The gap in r²SCAN is typically 20 to 30% too narrow, by our tests."], "caution": "Some of these results are doubtful; see the notes after them.", "values": {"host_band_gap_eV": 5.93, "stable_charges": [1, 0, -1], "transition_levels": [{"charges": "+1/0", "above_valence_band_eV": 0.1, "below_conduction_band_eV": 5.83}, {"charges": "0/-1", "above_valence_band_eV": 1.67, "below_conduction_band_eV": 4.26}]}, "structure": {"cell": {"a": 6.563, "b": 8.263, "c": 4.513, "beta": 104.86}, "sites": [["Zn", "4g", 0, 0.3094, 0], ["P", "4i", 0.2157, 0, 0.4071], ["O", "2c", 0, 0, 0.5], ["O", "4i", 0.382, 0, 0.7136], ["O", "8j", 0.2224, 0.153, 0.222]], "relaxed_in": "r²SCAN", "starting_structure": "a calculated one from the Materials Project"}, "ground_state": {"method": "r²SCAN", "program": "our DFT code", "energy_above_hull_meV_per_atom": 10, "magnetic_order": "none"}, "notes_on_the_results": {"notes": ["Charges from +1 to −1 were calculated, in a supercell of 88 atoms whose images lie 9.7 Å apart. There, at one k-point, VASP relaxed ten defect structures with PBEsol, and then, with r²SCAN, the best at each charge that the defect held. A relaxation stops, often at its first step in the second functional, once it is predicted to gain under 4 meV more in the first or 8 meV in the second, and that gain is counted. One that runs out of steps may have up to 50 meV left. The size correction (after Kumagai and Oba) uses a static permittivity of 8 to 27 by axis. Of three sites it is on the one that is lowest at a charge of −1, by 0.46 and 0.83 eV in PBEsol. Its other charges were started only there, and on another site its levels may differ.", "VASP then ran HSE06 on three of the defect's structures and on the perfect cell, with the atoms held. Those are the states that were stable in r²SCAN or might become so, and the hybrid hasn't tested any other charge. The valence-band top is the perfect cell's highest level, moved by r²SCAN's step from its k-point to the true top, and the gap of 5.9 eV is HSE06's by our DFT code.", "As the Fermi level rises through the gap, the defect's charge goes from +1 to 0, then −1. (+1/0) lies 0.10 eV above the valence-band top and 5.83 eV below the conduction-band bottom. (0/−1) lies 1.67 eV above the valence-band top and 4.26 eV below the conduction-band bottom.", "Counting from the valence-band top, the study from r²SCAN's energies, in the same gap, has (+1/0) at 0.16 eV; (0/−1) at 1.83 eV.", "At a charge of −1, it has 2 P at 1.54 Å, where O had 2 P at 1.58 Å. At a charge of 0, with one unpaired electron and 62% of the atoms' spin on one N, it has 2 P at 1.61 Å, where O had 2 P at 1.58 Å. At a charge of +1, it has 2 P at 1.62 to 1.66 Å and 1 O at 1.89 Å, where O had 2 P at 1.58 Å.", "The level (+1/0) lies so near the valence-band top that the charge +1 may not be stable. In the study in r²SCAN, the last hole at a charge of +1 is bound hardly more deeply, if at all, than one that traps itself in the perfect crystal, which gains 0.65 eV with its self-interaction avoided. So it may belong or pass to the host, and that charge may not be stable. HSE06 often makes so wide a gap too narrow, by a few tenths of an eV or, in the widest, by over 2 eV, so levels may lie further from one edge or both than is given, and one just inside the true gap may be missed.", "The remaining notes are on the crystal's structure and ground state.", "The crystal lies 10 meV per atom above another structure of this formula, one from the Materials Project in space group Pbcm."]}, "run_times": {"this_property": ["Our DFT code, r²SCAN single point (11 atoms, 80 k-points): 6 s on 4 vCPUs (Intel Xeon).", "Our DFT code, HSE06 single point with band energies (11 atoms, 48 k-points, bands at 1 k-point): 12 s on 16 vCPUs (Intel Xeon).", "Our DFT code, r²SCAN single point with band energies (11 atoms, 192 k-points, bands at 4 k-points): 8 s on 4 vCPUs (Intel Xeon).", "Our DFT code, r²SCAN DFPT Γ-point phonons, permittivity and Born charges with their ground state (11 atoms, 80 k-points): 1.7 min on 16 vCPUs (Intel Xeon).", "pydefect, finite-size charge corrections, 11 runs: 2 to 4 s each on 4 vCPUs (Intel Xeon), summing to 27 s.", "Its runs, timed or not, include those on the perfect crystal, and the semilocal search for the defect's structures."]}}